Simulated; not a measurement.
{"series": "Capture at the (0/-1) level of defects on a site of O in β-Ga₂O₃", "what_changes": "the atom that is put in", "about": "These values are gathered from the members' own records, and the series may have further members that aren't given here. A pair of members is compared in the methods that have both. The methods disagree on it if two put it in opposite orders, each by more than any stated margin, and it's otherwise too close to tell if one is within that margin. Signs are counted likewise. A percentage is null where the mean size is within the margin. Agreement between methods doesn't show that they're right.", "quantities": [{"quantity": "the level above the valence band, in eV", "methods_and_checks": ["DFT, in supercells of 120 to 224 sites, with the screened hybrid HSE06, r²SCAN with 1/ε∞ of exact exchange (DD-r²SCAN), the middle-range hybrid HISS and plain r²SCAN. Each has its own band edges and its own curves, along the line between the two charges' minima. A small v is a vacancy. HSE06's levels passed their lab check, missing 55 measured ones, mostly in Si, Ge and GaN, by 0.13 eV on average (10% of the gap), while HISS's and r²SCAN's failed it. HSE06's differences within a host missed by 0.14 eV, nearly their own mean size, its only three in oxides were about 0.4 eV too shallow, and no gate oxide or silicon nitride was checked."], "members": [{"member": "C_O", "note": "It lies on site 3 of O's 3 kinds (3 Ga at a mean 1.87 Å in the crystal). Its own record has further notes.", "HSE06": 3.69, "DD-r²SCAN": 4.17, "HISS": 4.26, "r²SCAN": 2.59}, {"member": "P_O", "note": "It lies on site 1 of O's 3 kinds (3 Ga at a mean 1.91 Å in the crystal). 0 is never the stable charge.", "HSE06": 2.76, "DD-r²SCAN": 3.58, "HISS": 3.51, "r²SCAN": 1.98}, {"member": "As_O", "note": "It lies on site 1 of O's 3 kinds (3 Ga at a mean 1.91 Å in the crystal). 0 is never the stable charge.", "HSE06": 2.9, "DD-r²SCAN": 3.68, "HISS": 3.61, "r²SCAN": 2.1}], "agreement": {"margin": 0.03, "all methods": {"on_each_member's_sign": {"agree": 3, "disagree": 0}, "on_each_pair's_order": {"agree": 3, "disagree": 0}}, "DD-r²SCAN against HSE06": {"on_each_member's_sign": {"agree": 3, "disagree": 0}, "on_each_pair's_order": {"agree": 3, "disagree": 0}, "mean_difference": 0.693, "mean_absolute_difference_as_percent_of_the_mean_size": 22.2, "mean_absolute_difference_in_changes_between_members_as_percent_of_their_mean_size": 36.6}, "HISS against HSE06": {"on_each_member's_sign": {"agree": 3, "disagree": 0}, "on_each_pair's_order": {"agree": 3, "disagree": 0}, "mean_difference": 0.677, "mean_absolute_difference_as_percent_of_the_mean_size": 21.7, "mean_absolute_difference_in_changes_between_members_as_percent_of_their_mean_size": 19.4}, "r²SCAN against HSE06": {"on_each_member's_sign": {"agree": 3, "disagree": 0}, "on_each_pair's_order": {"agree": 3, "disagree": 0}, "mean_difference": -0.893, "mean_absolute_difference_as_percent_of_the_mean_size": 28.7, "mean_absolute_difference_in_changes_between_members_as_percent_of_their_mean_size": 34.4}}}, {"quantity": "the mean of the two charges' relaxation energies, in eV", "methods_and_checks": ["DFT, in supercells of 120 to 224 sites, with the screened hybrid HSE06, r²SCAN with 1/ε∞ of exact exchange (DD-r²SCAN), the middle-range hybrid HISS and plain r²SCAN. Each has its own band edges and its own curves, along the line between the two charges' minima. A small v is a vacancy. These missed their lab check: 20 in HSE06, mostly in GaN, were too large by 0.17 eV on average (53% of their mean), as an offset and not a factor, though changes within a host were good to 28%."], "members": [{"member": "C_O", "note": "It lies on site 3 of O's 3 kinds (3 Ga at a mean 1.87 Å in the crystal). Its own record has further notes. HSE06's, DD-r²SCAN's, HISS's and r²SCAN's rest on an extended curve.", "HSE06": 2.2}, {"member": "P_O", "note": "It lies on site 1 of O's 3 kinds (3 Ga at a mean 1.91 Å in the crystal). 0 is never the stable charge.", "HSE06": 1.1, "DD-r²SCAN": 1.19, "HISS": 1.22, "r²SCAN": 1.02}, {"member": "As_O", "note": "It lies on site 1 of O's 3 kinds (3 Ga at a mean 1.91 Å in the crystal). 0 is never the stable charge.", "HSE06": 1.06, "DD-r²SCAN": 1.15, "HISS": 1.18, "r²SCAN": 0.98}]}, {"quantity": "the classical barrier to capturing an electron, in eV, where the level is in the gap and the curves give one under 2.5", "methods_and_checks": ["DFT, in supercells of 120 to 224 sites, with the screened hybrid HSE06, r²SCAN with 1/ε∞ of exact exchange (DD-r²SCAN), the middle-range hybrid HISS and plain r²SCAN. Each has its own band edges and its own curves, along the line between the two charges' minima. A small v is a vacancy. These missed their lab check: half of 16 in HSE06 were 0.12 to 2.3 eV where the measured activation energy is under 0.09, so a high one doesn't show that the real capture is slow."], "members": [{"member": "C_O", "note": "It lies on site 3 of O's 3 kinds (3 Ga at a mean 1.87 Å in the crystal). Its own record has further notes. DD-r²SCAN's and r²SCAN's rest on an extended curve."}, {"member": "P_O", "note": "It lies on site 1 of O's 3 kinds (3 Ga at a mean 1.91 Å in the crystal). 0 is never the stable charge.", "HSE06": 0.03, "r²SCAN": 0.0}, {"member": "As_O", "note": "It lies on site 1 of O's 3 kinds (3 Ga at a mean 1.91 Å in the crystal). 0 is never the stable charge.", "HSE06": 0.01, "HISS": 0.08, "r²SCAN": 0.0}]}, {"quantity": "the classical barrier to capturing a hole, in eV, where the level is in the gap and the curves give one under 2.5", "methods_and_checks": ["DFT, in supercells of 120 to 224 sites, with the screened hybrid HSE06, r²SCAN with 1/ε∞ of exact exchange (DD-r²SCAN), the middle-range hybrid HISS and plain r²SCAN. Each has its own band edges and its own curves, along the line between the two charges' minima. A small v is a vacancy. These missed their lab check: half of 16 in HSE06 were 0.12 to 2.3 eV where the measured activation energy is under 0.09, so a high one doesn't show that the real capture is slow."], "members": [{"member": "C_O", "note": "It lies on site 3 of O's 3 kinds (3 Ga at a mean 1.87 Å in the crystal). Its own record has further notes. HSE06's is not found, as the level stops moving."}, {"member": "P_O", "note": "It lies on site 1 of O's 3 kinds (3 Ga at a mean 1.91 Å in the crystal). 0 is never the stable charge. HSE06's, DD-r²SCAN's and HISS's rest on an extended curve."}, {"member": "As_O", "note": "It lies on site 1 of O's 3 kinds (3 Ga at a mean 1.91 Å in the crystal). 0 is never the stable charge. HSE06's, DD-r²SCAN's, HISS's and r²SCAN's rest on an extended curve."}]}]}